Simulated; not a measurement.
{"reaction": "[LaF₂(H₂O)₆]⁺ + F⁻ ⇌ [LaF₃(H₂O)₅] + H₂O", "what": "Binding of F⁻, to give La(III) with 3 × fluoride, at a net charge of 0", "ligand": {"name": "fluoride", "as_a_neutral_molecule": "HF", "SMILES_without_its_movable_protons,_and_with_its_donors_numbered": "[F-:1]"}, "about": "An equilibrium in water at 25 °C and infinite dilution, of the sort that decides what wet etches, cleans and polishes dissolve and keep in solution. A complex here has one central atom, and is given in its lowest form found, with whatever number of bound waters that has. Ions and ligands are crossed to fill series, so many of these species would really precipitate, polymerise or react further, or form too slowly to be seen, and none of that is considered.", "series": ["Binding of F⁻, to give M(III) with 3 × fluoride, at a net charge of 0", "Binding of L, with a charge of −1, to give La(III) with 3 × L, at a net charge of 0", "Binding of F⁻, to give La(III) with n × fluoride, at a net charge of +3 − n"], "method": {"solvent": "There are two models of the water, both inside a continuum. The fuller one gives each solute 12 explicit outer waters, beyond any that are bound to its centre. The other has no outer waters. The continuum has no hydrogen bonds, and hydrates small or highly charged ions too weakly, so without outer waters a reaction that neutralises charge is often too favourable by many powers of ten.", "structures": "The learned potential OrbMol-v2, with a cheap continuum and corrections from DFT, searched the number of bound waters, the donors, the protons' places, the shape and the conformation. The lowest forms were then relaxed in B3LYP-D4 by PySCF, in C-PCM water with SMD's radii, with def2-SVP on H to F, def2-TZVP on heavier atoms (less the main groups' f functions), and diffuse functions on N, chalcogens and halogens. They were ranked by their free energy in ωB97M-V, the main method, less 8 kJ/mol for each bound water, which is our estimate of its gain from outer waters. The lowest was given outer waters, as were any close second and any likely form with one or two more bound waters, which may last only among outer ones. The lowest of those was then taken, by that method and the potential's vibrations, or by DFT's own where those were in doubt. It's used in every method. The model with no outer waters uses the form from which that cluster was begun, which needn't be its own lowest. Except under its clusters, a species is described below as it is with no outer waters.", "outer_waters": "The learned potential searched about 250 arrangements of the outer waters on that form, and B3LYP-D4 relaxed the whole of the likeliest cluster in which the solute keeps its protons and ligands. Its vibrations are from one-sided differences of DFT's forces, less the potential's estimate of their anharmonic error. A solute X has the chemical potential of X(H₂O)₁₂, less that of (H₂O)₁₂ at a twelfth of the liquid's concentration. One minimum so stands for the liquid's many arrangements. Bound waters may come off as it relaxes, which leaves more than 12 outer ones, and those further ones are subtracted at water's own chemical potential. The solute's conformation isn't searched again among the waters, so it may keep an inner hydrogen bond that they would really open. A free ligand, or an ion with only water's ligands, usually has the mean of two or three independent searches. Any CCSD(T) value with outer waters is ωB97M-V's, plus what CCSD(T) changes in the reaction without them, in which each proton is for this counted as H₃O⁺ less H₂O. There is none if a species has another form among the waters.", "free_energies": "All methods share the terms for nuclear motion: a rigid rotor with B3LYP-D4's unscaled harmonic vibrations, from differences of its forces, with Grimme's free-rotor entropy for modes under about 100 cm⁻¹. Small imaginary wavenumbers, which waters' nearly free turns often give, count as real. The terms include the spin's multiplicity and the symmetry number, which for a complex and its clusters is that of its donors on the nearest ideal polyhedron, halved if it's chiral and its ligand isn't. A linear complex has the whole molecule's, if that is larger. Other forms, conformers and orbital degeneracy aren't counted. Solutes are at 1 mol/L, and water is the pure liquid.", "stand_ins": "So it searched again, with a closed-shell element standing in for the centre, for the forms and outer waters of [LaF₂(H₂O)₆]⁺, and for the forms and outer waters of [LaF₃(H₂O)₅]. DFT relaxed both results with the real element, and the second was taken if it was clearly lower or a new form.", "energies": "Final energies are single points by PySCF, in the def2-TZVPD basis with density fitting, in SMD's continuum of water at 25 °C, with SMD18's radii for Br and I and at least 2 Å for each metal. Elements past Kr have def2's scalar-relativistic core potentials, and there is no other relativity, no spin–orbit coupling and no counterpoise correction. The second continuum is C-PCM, with 1.2 times the van der Waals radii (1.32 Å for H, and at least 2.4 Å for metals) and no surface tensions. The values in a vacuum are on the same structures. There most ions with two or more negative charges don't bind their last electrons, which only the basis holds in.", "water": "With outer waters, a water molecule's chemical potential is the step from (H₂O)₁₂ to (H₂O)₁₃, by the means of about 16 searches of each. Without them, it's that of one molecule in the continuum, at 55.34 mol/L.", "properties": "Charges, spins and Wiberg's bond orders are of ωB97M-V's orbitals in SMD, in intrinsic atomic orbitals that are built on the free atoms' Hartree–Fock orbitals. The frontier levels are that calculation's too, where the lowest empty one is often a diffuse state, and the dipole is about the centre of mass.", "tests": "Of 464 species that were searched again with twice the starts, 13 came out over 14 kJ/mol lower with outer waters, which is 2.5 powers of ten in a constant, and 13 as much higher. The largest fall was 25 kJ/mol. Of 925 searches of outer waters on ions that had several, 1 ended over 25 kJ/mol above their middle one, or the lower of two. Such a stray is left out, but wouldn't be noticed in a complex with a ligand, which nearly always has only one. In 189 reactions with no outer waters, ωB97M-V/def2-QZVPPD was 2.9 kJ/mol from the main method on average (4.2% of their free energies' mean size). In 189 reactions with no outer waters, ωB97M-V by Psi4 was 0.9 kJ/mol from the main method on average (1.3% of their free energies' mean size).", "runs": "The runs below include those on rival forms, whose warnings needn't apply to the forms that are used."}, "results": [{"model": "with 12 outer waters", "equation": "[LaF₂(H₂O)₆]⁺ + F⁻ ⇌ [LaF₃(H₂O)₅] + H₂O", "known_error": "Against 553 binding constants that were measured, or follow from measured constants, ωB97M-V's values with 12 outer waters were 2.5 powers of ten off on average (50% of their mean size), with a mean error of +1.8. The other methods' average misses were: PBE0-D3(BJ) 3.3, r²SCAN-D4 2.9, CCSD(T) 2.5 (on 131). Between like-charged cases that differ only in the ion or the ligand, the 2741 changes were off by 67% of their measured mean size, and 92% of the 1754 of a power of ten or more had the right sign. Within one oxidation state, the 2708 changes were off by 67% of their measured mean size, and 92% of the 1736 of a power of ten or more had the right sign. The check of ωB97M-V, whose marks were 2 powers of ten, 50% and 85%, was missed. For the 270 with a ligand that we class, like this one, as binding by one donor, the mean error was +0.3, with a standard deviation of 1.9. For the 47 with this case's charges, the mean error was +0.0, with a standard deviation of 2.1. For the 10 with this ion, the mean error was +0.7, with a standard deviation of 3.6. For the 44 with this ligand, the mean error was +0.1, with a standard deviation of 1.5.", "scatter": "Independent searches of one solute's outer waters scatter by about 6 kJ/mol, which here is a standard deviation of about 1.5 in the value.", "log₁₀ K of binding": {"ωB97M-V": 2.5, "PBE0-D3(BJ)": 1.6, "r²SCAN-D4": 2.4}, "agreement": "The 3 methods agree in sign, and span 0.9, or 36% of ωB97M-V's value. They share the structures and the model of the water, whose errors aren't in that spread."}, {"model": "with no outer waters", "equation": "[LaF₂(H₂O)₆]⁺ + F⁻ ⇌ [LaF₃(H₂O)₅] + H₂O", "known_error": "Against 553 binding constants that were measured, or follow from measured constants, ωB97M-V's values with no outer waters were 9.3 powers of ten off on average (185% of their mean size), with a mean error of +9.3. The other methods' average misses were: PBE0-D3(BJ) 10.0, r²SCAN-D4 10.1, LC-ωPBE-D3(BJ) 10.4, CCSD(T) 9.1 (on 188). Between like-charged cases that differ only in the ion or the ligand, the 2741 changes were off by 121% of their measured mean size, and 93% of the 1754 of a power of ten or more had the right sign. Within one oxidation state, the 2708 changes were off by 120% of their measured mean size, and 93% of the 1736 of a power of ten or more had the right sign. The check of ωB97M-V, whose marks were 2 powers of ten, 50% and 85%, was missed. For the 270 with a ligand that we class, like this one, as binding by one donor, the mean error was +6.9, with a standard deviation of 5.1. For the 47 with this case's charges, the mean error was +7.4, with a standard deviation of 4.2. For the 10 with this ion, the mean error was +6.9, with a standard deviation of 5.5. For the 44 with this ligand, the mean error was +14.4, with a standard deviation of 3.7.", "log₁₀ K of binding": {"ωB97M-V": 9.3, "PBE0-D3(BJ)": 9.9, "r²SCAN-D4": 11.3, "LC-ωPBE-D3(BJ)": 8.6}, "agreement": "The 4 methods agree in sign, and span 2.7, or 29% of ωB97M-V's value. They share the structures and the model of the water, whose errors aren't in that spread.", "in_another_continuum": {"ωB97M-V in C-PCM": 10.0}}], "free_energy's_parts_kJ_per_mol": {"ωB97M-V energy in a vacuum": -655.7, "ωB97M-V SMD solvation": 586.5, "B3LYP-D4 nuclear motion, with spin and symmetry": 15.9, "total with no outer waters": -53.3, "ωB97M-V change to the model with outer waters": 39.3, "total with 12 outer waters": -14.0}, "species": [{"species": "[LaF₂(H₂O)₆]⁺", "spin": "singlet", "coordination_number": 8, "shape": "dodecahedral", "bonds_to_the_centre": [{"donor": "F", "B3LYP-D4_lengths_Å": [2.308, 2.309], "ωB97M-V_bond_orders": [0.52, 0.52]}, {"donor": "H₂O", "B3LYP-D4_lengths_Å": [2.687, 2.687, 2.695, 2.705, 2.722, 2.726], "ωB97M-V_bond_orders": [0.22, 0.23, 0.23, 0.21, 0.2, 0.2]}], "ωB97M-V_charges_e": {"La": 1.68, "F, on average": -0.7, "H₂O, on average": 0.12}, "most_positive_proton": {"on": "O", "ωB97M-V_charge_e": 0.424, "B3LYP-D4_bond_length_Å": 0.97}, "ωB97M-V_levels_eV": {"highest filled": -11.7, "lowest empty": 0.305}, "ωB97M-V_dipole_D": 22.26, "ωB97M-V_SMD_solvation_energy_kJ_per_mol": -523.4, "B3LYP-D4_zero_point_energy_kJ_per_mol": 370.5, "symmetry_number": 1.0, "searched": {"relaxations by the learned potential": 524, "constitutions ranked by DFT": 35, "forms that DFT began to relax": 15}, "other_forms": [{"form": "[LaF₂(H₂O)₅]⁺", "spin": "singlet", "shape": "capped trigonal prismatic", "donors": {"F": 2, "H₂O": 5}, "free_energy_above_it_with_no_outer_waters_kJ_per_mol": {"ωB97M-V": 0.8, "PBE0-D3(BJ)": -3.1, "r²SCAN-D4": 2.0, "LC-ωPBE-D3(BJ)": -3.7}}, {"form": "[LaF₂(H₂O)₄]⁺", "spin": "singlet", "shape": "octahedral", "donors": {"F": 2, "H₂O": 4}, "free_energy_above_it_with_no_outer_waters_kJ_per_mol": {"ωB97M-V": 7.8, "PBE0-D3(BJ)": 0.8, "r²SCAN-D4": 12.0, "LC-ωPBE-D3(BJ)": -1.2}}], "its_clusters_with_outer_waters": [{"hydrogen_bonds_given_to_the_outer_waters": 12, "hydrogen_bonds_taken_from_them": 8, "ωB97M-V_charge_on_them_e": 0.2, "B3LYP-D4_bonds_to_the_centre_Å": {"F": [2.399, 2.42], "H₂O": [2.63, 2.68, 2.68, 2.681, 2.724, 2.743]}, "ωB97M-V_chemical_potential_less_that_with_no_outer_waters_kJ_per_mol": -25.3}]}, {"species": "F⁻", "spin": "singlet", "ωB97M-V_most_negative_donor's_charge_e": -1.0, "ωB97M-V_levels_eV": {"highest filled": -10.196, "lowest empty": 3.901}, "ωB97M-V_dipole_D": 0.0, "ωB97M-V_SMD_solvation_energy_kJ_per_mol": -358.7, "B3LYP-D4_zero_point_energy_kJ_per_mol": 0.0, "symmetry_number": 1, "its_clusters_with_outer_waters": [{"hydrogen_bonds_given_to_the_outer_waters": 0, "hydrogen_bonds_taken_from_them": 5, "ωB97M-V_charge_on_them_e": -0.36, "ωB97M-V_chemical_potential_less_that_with_no_outer_waters_kJ_per_mol": -73.5}, {"hydrogen_bonds_given_to_the_outer_waters": 0, "hydrogen_bonds_taken_from_them": 4, "ωB97M-V_charge_on_them_e": -0.35, "ωB97M-V_chemical_potential_less_that_with_no_outer_waters_kJ_per_mol": -68.4}, {"hydrogen_bonds_given_to_the_outer_waters": 0, "hydrogen_bonds_taken_from_them": 4, "ωB97M-V_charge_on_them_e": -0.33, "ωB97M-V_chemical_potential_less_that_with_no_outer_waters_kJ_per_mol": -70.5}]}, {"species": "[LaF₃(H₂O)₅]", "spin": "singlet", "coordination_number": 8, "shape": "distorted dodecahedral", "bonds_to_the_centre": [{"donor": "F", "B3LYP-D4_lengths_Å": [2.308, 2.345, 2.445], "ωB97M-V_bond_orders": [0.52, 0.47, 0.34]}, {"donor": "H₂O", "B3LYP-D4_lengths_Å": [2.677, 2.705, 2.729, 2.795, 2.913], "ωB97M-V_bond_orders": [0.23, 0.22, 0.2, 0.18, 0.14]}], "ωB97M-V_charges_e": {"La": 1.69, "F, on average": -0.7, "H₂O, on average": 0.08}, "most_positive_proton": {"on": "O", "ωB97M-V_charge_e": 0.425, "B3LYP-D4_bond_length_Å": 0.97}, "ωB97M-V_levels_eV": {"highest filled": -11.543, "lowest empty": 0.41}, "ωB97M-V_dipole_D": 16.43, "ωB97M-V_SMD_solvation_energy_kJ_per_mol": -264.8, "B3LYP-D4_zero_point_energy_kJ_per_mol": 320.1, "symmetry_number": 0.5, "searched": {"relaxations by the learned potential": 704, "constitutions ranked by DFT": 40, "forms that DFT began to relax": 22}, "other_forms": [{"form": "[LaF₃(H₂O)₃]", "spin": "singlet", "shape": "octahedral", "donors": {"F": 3, "H₂O": 3}, "free_energy_above_it_with_no_outer_waters_kJ_per_mol": {"ωB97M-V": -14.5, "PBE0-D3(BJ)": -19.4, "r²SCAN-D4": -6.0, "LC-ωPBE-D3(BJ)": -24.4}}, {"form": "[LaF₃(H₂O)₂]", "spin": "singlet", "shape": "square pyramidal", "donors": {"F": 3, "H₂O": 2}, "free_energy_above_it_with_no_outer_waters_kJ_per_mol": {"ωB97M-V": -17.0, "PBE0-D3(BJ)": -24.9, "r²SCAN-D4": -8.8, "LC-ωPBE-D3(BJ)": -29.9}}], "B3LYP-D4_harmonic_wavenumbers_cm⁻¹": "35 43 48 59 68 72 76 77 88 92 96 110 115 115 125 150 195 203 213 240 244 246 271 291 304 307 329 334 354 357 364 368 417 571 660 732 1556 1567 1571 1573 1575 3464 3542 3645 3762 3764 3814 3817 3821 3839 3842", "B3LYP-D4_atoms_Å": "La 0.000 0.000 0.000; F -1.173 -0.631 1.884; F 0.305 2.057 -1.287; F -1.608 -0.960 -1.411; O 0.972 1.703 1.864; O 0.911 -1.751 -1.884; O 2.612 0.905 -0.917; O 1.823 -1.596 1.138; O -1.941 2.011 0.058; H -0.004 -1.770 -2.228; H 1.862 2.038 1.671; H 3.148 1.304 -0.215; H 2.042 -1.382 2.059; H -1.965 2.506 0.891; H 1.030 1.346 2.765; H 1.446 -1.361 -2.593; H 1.977 1.607 -1.189; H -1.263 2.460 -0.493; H 2.676 -1.614 0.676", "forms_compared_with_outer_waters": {"about": "Each is from its own search, and as DFT left it. Their free energies are by ωB97M-V and the learned potential's vibrations, and are unsure by about 10 kJ/mol. ", "forms": [{"form": "[LaF₃(H₂O)₅]", "spin": "singlet", "shape": "square antiprismatic", "donors": {"F": 3, "H₂O": 5}, "free_energy_kJ_per_mol": 0}, {"form": "[LaF₃(H₂O)₅]", "spin": "singlet", "shape": "dodecahedral", "donors": {"F": 3, "H₂O": 5}, "free_energy_kJ_per_mol": 8}, {"form": "[LaF₃(H₂O)₃]", "spin": "singlet", "shape": "octahedral", "donors": {"F": 3, "H₂O": 3}, "free_energy_kJ_per_mol": 16}]}, "its_clusters_with_outer_waters": [{"hydrogen_bonds_given_to_the_outer_waters": 8, "hydrogen_bonds_taken_from_them": 8, "ωB97M-V_charge_on_them_e": 0.0, "B3LYP-D4_bonds_to_the_centre_Å": {"F": [2.378, 2.431, 2.47], "H₂O": [2.664, 2.665, 2.692, 2.701, 2.721]}, "ωB97M-V_chemical_potential_less_that_with_no_outer_waters_kJ_per_mol": -65.9}], "the_first_cluster's_B3LYP-D4_atoms_Å": "La 0.000 0.000 0.000; F -1.420 -0.819 1.795; F 1.471 1.835 -0.755; F -2.057 -0.234 -1.169; O 0.869 0.979 2.362; O 0.744 -0.653 -2.474; O 3.940 1.155 -0.073; O 2.426 -1.092 0.572; O -1.341 2.251 0.485; H 0.263 -1.287 -3.066; H 1.797 1.325 2.426; H 4.349 0.798 -0.891; H 2.478 -1.442 1.495; H -1.888 2.077 1.286; H 0.813 0.285 3.037; H 1.154 0.057 -3.018; H 3.059 1.491 -0.367; H -0.698 2.954 0.727; H 3.069 -0.349 0.509; O -0.037 -2.685 -0.185; H -0.857 -2.895 -0.690; H 0.690 -3.002 -0.744; O -2.807 1.260 2.611; H -2.321 0.422 2.396; H -2.473 1.530 3.479; O 2.256 1.497 -3.313; H 3.113 1.039 -3.175; H 1.989 1.766 -2.404; O -2.306 -2.715 -1.745; H -2.345 -1.735 -1.538; H -3.190 -3.076 -1.587; O 4.100 -0.176 4.318; H 5.010 -0.504 4.255; H 3.540 -0.895 3.937; O 2.938 -2.176 -1.893; H 2.163 -1.633 -2.183; H 2.910 -2.031 -0.920; O 3.439 1.863 2.588; H 3.768 1.164 3.202; H 3.809 1.628 1.713; O 1.596 -4.374 -2.901; H 2.154 -3.689 -2.459; H 1.309 -4.965 -2.190; O 4.546 -0.015 -2.534; H 4.108 -0.885 -2.371; H 5.376 -0.210 -2.994; O -0.458 -2.691 -3.810; H 0.217 -3.348 -3.520; H -1.202 -2.804 -3.178; O 0.866 3.961 0.700; H 1.335 3.885 1.544; H 1.214 3.218 0.148; O -0.143 -1.791 3.841; H -0.678 -1.429 3.083; H -0.355 -1.234 4.604; O 2.443 -2.028 3.141; H 1.497 -1.955 3.444; H 2.683 -2.961 3.247"}], "run_times": ["a search by a learned potential (OrbMol-v2, with a cheap continuum), with single points by B3LYP-D4 in C-PCM water in PySCF, 3 runs (3 to 25 atoms): 18 to 543 s each on 8 vCPUs (AMD EPYC).", "relaxation of the likeliest forms by B3LYP-D4 in C-PCM water, in PySCF, 7 runs (16 to 25 atoms): 229 to 1,344 s each on 8 vCPUs (AMD EPYC, Intel Xeon).", "a search by a learned potential (OrbMol-v2, with a cheap continuum), with single points and forces by B3LYP-D4 in C-PCM water in PySCF, 2 runs (22 to 24 atoms): 379 to 432 s each on 8 vCPUs (AMD EPYC).", "a search by a learned potential (OrbMol-v2, with a cheap continuum and a closed-shell stand-in for the centre), with single points by B3LYP-D4 in C-PCM water in PySCF, 2 runs (19 to 24 atoms): 418 to 527 s each on 8 vCPUs (AMD EPYC).", "a search by a learned potential (OrbMol-v2, with a cheap continuum and a closed-shell stand-in for the centre), with single points and forces by B3LYP-D4 in C-PCM water in PySCF, 2 runs (22 to 24 atoms): 546 to 652 s each on 8 vCPUs (AMD EPYC).", "relaxation of the likeliest forms by B3LYP-D4 in C-PCM water, in PySCF, 2 runs (3 to 12 atoms): 17 to 143 s each on 4 vCPUs (AMD EPYC).", "vibrations by B3LYP-D4 in C-PCM water, in PySCF, 2 runs (3 to 10 atoms): 5 to 174 s each on 4 vCPUs (AMD EPYC).", "def2-TZVPD single points in PySCF, in four functionals in SMD water, and in ωB97M-V also in C-PCM and a vacuum, 17 runs (1 to 24 atoms): 8 to 906 s each on 4 vCPUs (AMD EPYC, Intel Xeon).", "vibrations by B3LYP-D4 in C-PCM water, in PySCF, 5 runs (13 to 21 atoms): 135 to 412 s each on 16 vCPUs (AMD EPYC, Intel Xeon).", "a search for forms with more bound waters by a learned potential (OrbMol-v2, with a cheap continuum), with single points by B3LYP-D4 in C-PCM water in PySCF, 2 runs (22 to 24 atoms): 53 to 85 s each on 8 vCPUs (AMD EPYC, Intel Xeon).", "a search of outer waters by a learned potential (OrbMol-v2, with a cheap continuum), 8 runs (37 to 60 atoms): 409 to 1,695 s each on 32 vCPUs (AMD EPYC, Intel Xeon).", "relaxation with outer waters by B3LYP-D4 in C-PCM water, in PySCF, 13 runs (37 to 60 atoms): 219 to 1,625 s each on 16 vCPUs (AMD EPYC, Intel Xeon).", "a search of outer waters by a learned potential (OrbMol-v2, with a cheap continuum), with a closed-shell stand-in for the centre, 5 runs (49 to 60 atoms): 1,077 to 2,095 s each on 32 vCPUs (AMD EPYC).", "def2-TZVPD single points in PySCF, in three functionals in SMD water, 4 runs (55 to 60 atoms): 732 to 890 s each on 32 vCPUs (AMD EPYC, Intel Xeon).", "vibrations with outer waters by B3LYP-D4 in C-PCM water, in PySCF, 9 runs (37 to 58 atoms): 590 to 2,324 s each on 32 vCPUs (AMD EPYC).", "single point by B3LYP-D4 in C-PCM water, in PySCF (1 atoms): 10 s on 4 vCPUs (AMD EPYC).", "def2-TZVPD single points in PySCF, in three functionals in SMD water, 3 runs (37 atoms): 510 to 528 s each on 8 vCPUs (AMD EPYC).", "def2-TZVPD single points in PySCF, in three functionals in SMD water (49 atoms): 922 s on 16 vCPUs (AMD EPYC)."]}